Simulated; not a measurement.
{"formula": "MnN", "space_group": "Fm-3m", "property": "vacancy", "of": {"defect": "Mn vacancy", "charge": 0}, "method": {"name": "r²SCAN supercell, relaxed in a fixed cell", "program": "dft", "known_error": "In 25 pure metals the vacancy's energy was 0.3 eV from the measured one on average and up to 1.1 eV off; no alloy or metallic compound was checked, and of magnetic compounds only two oxides, whose O vacancies were 0.3 and 0.9 eV too high."}, "notes": ["It is in an antiferromagnetic supercell of 72 atoms that repeats every 9.3 Å.", "In the compound the chemical potential of Mn is at most its element's, and wherever it is lower, the vacancy costs less by as much.", "The remaining notes are on the crystal's structure and ground state.", "r²SCAN can give a metal moments that are too large, or that the real one lacks, and can choose the wrong order.", "r²SCAN's large moments on Mn made several metals' volumes over 5% too large in our tests."], "caution": "The crystal's structure or ground state is in some doubt; see the notes after the results.", "structure": {"cell": {"a": 4.188}, "sites": [["Mn", "4a", 0, 0, 0], ["N", "4b", 0.5, 0.5, 0.5]], "relaxed_in": "r²SCAN", "starting_structure": "a calculated one from the Materials Project"}, "values": {"formation_energy_with_its_atom_put_in_its_element_eV": 1.95, "the_same_with_no_atom_moved_eV": 3.17, "element_as": "antiferromagnetic δ-Mn (space group Im-3m, lower in r²SCAN than its usual form)", "change_of_net_moment_muB": 4.7}, "ground_state": {"method": "r²SCAN", "program": "dft", "energy_above_hull_meV_per_atom": 0, "magnetic_order": "antiferromagnetic"}, "notes_on_the_results": {"notes": ["Relaxing moves the nearest atoms: 6 N by 0.13 Å outwards on average.", "A learned potential (PET-OMat) gave DFT its first guess, and found no other low minimum by pushing the atoms around this vacancy.", "The remaining notes are on the crystal's structure and ground state.", "In its magnetic order, a distortion strains the crystal by up to 1.0%, which is averaged out in the structure that is given."]}, "run_times": {"this_property": ["The learned potential PET-OMat, relaxations of a supercell with a vacancy (71 atoms, 1 defect position): 33 s on 16 vCPUs (AMD EPYC).", "r²SCAN relaxation in a fixed cell, 2 runs (3×3×3 k-mesh, spin-polarised): 76 s (71 atoms, 5 steps) and 82 s (72 atoms, 4 steps) on 16 vCPUs (AMD EPYC).", "r²SCAN single point, 3 runs (spin-polarised): from 32 s (4 atoms, 4,320 k-points) to 6.4 min (71 atoms, 240 k-points) on 16 vCPUs (AMD EPYC), summing to 7.7 min.", "r²SCAN single point (4 atoms, 486 k-points, spin-polarised): 14 s on 4 vCPUs (AMD EPYC).", "Together these used 2.9 vCPU-hours.", "Its runs, timed or not, include those on the perfect crystal, but not any shared ones behind its element's energy."]}}